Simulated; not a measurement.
{"material": "amorphous SiO₂/largely crystalline HfO₂ with an oxide layer of 75% P and 25% Ta", "family": "dipole layers between amorphous silica and largely crystalline hafnia", "design": {"dopant": "Ta", "codopant": "P", "share": 75}, "added_cations_1e14_per_cm2": {"P": 5.44, "Ta": 1.81}, "method": "Learned potentials made this structure. NEP89 quenched the two films, and PET-MAD relaxed them, and then, with every mass set to 25 u, melted the middle of the stack at 5000 K, held it at 3200 K for 4.5 ps, cooled it to 1400 K in 9 ps and then to 100 K, and relaxed it. r²SCAN at 500 eV (PAW, Γ point, dipole correction) then relaxed it for up to 12 steps, towards 0.12 eV/Å. Atoms tagged 0 stayed where the potentials put them, and those tagged 2 moved as one body. The undoped stacks' and crystalline oxides' values were calculated beforehand in the DFT code, with the same PAW files. A threshold shift is the vacuum step of a blank, which is the same stack with a layer of HfO₂, less this stack's. In trials with P alone, no chain of bonds joined the silica to the hafnia in 3 of 16 cells. The shift of such a cell is that of two separate faces with the oxide between them, and not of a bonded gate stack.", "check_against_measurements": "This method missed its check: for six elements, differences between mean shifts were 0.32 V off, where 0.25 was allowed and predicting no change gives 0.44. That supports a large change's direction, and not its size. The other quantities are unchecked.", "limits": "There is no silicon channel, gate metal or fixed charge, and the layer was put at the interface by hand. The potentials have no explicit long-range electrostatics. PET-MAD's energies favour large dipoles more than r²SCAN's do, so it probably exaggerates differences between layers. The slab's free faces can set its gap. The melt's height is fixed by an assumed volume for each oxide, which the added thickness mostly repeats.", "note": "This is one small glass. Its step scatters from glass to glass by 0.6 to 1.2 V, depending on the layer, so only the mean of many is a prediction. A state's shares are as the DFT code divides it among the atoms, and another division would give other shares.", "zero_of_the_shifts": "The blank only adds HfO₂ to HfO₂, which should shift nothing, yet its vacuum step lies 0.26 ± 0.05 V from that of the stack with no layer, for an unknown cause. So the zero of these shifts is unsure by about that much, and those from the blank were mostly more negative than the measured ones.", "r2SCAN": {"vacuum_step_hafnia_less_silica_eV": -0.286, "slab_gap_eV": 3.686, "highest_filled_state_shares": {"O": 0.95, "Si": 0.0, "Hf": 0.01, "P": 0.04, "Ta": 0.0}, "lowest_empty_state_shares": {"O": 0.36, "Si": 0.0, "Hf": 0.26, "P": 0.0, "Ta": 0.38}, "threshold_shift_V": -0.261, "largest_force_left_eV_per_angstrom": 0.111, "dopants": {"P": {"effective_coordination_number": 3.91, "oxygen_bond_angstrom": 1.535, "share_of_its_oxygens_on_Si": 0.38, "share_of_its_oxygens_on_Hf": 0.54}, "Ta": {"effective_coordination_number": 4.44, "oxygen_bond_angstrom": 1.908, "share_of_its_oxygens_on_Si": 0.0, "share_of_its_oxygens_on_Hf": 0.9}}, "Si_O_Si_bridges": 43, "oxygens_on_one_Si": 11, "O_O_bonds": 0}, "structure_from_the_learned_potentials": {"cell_angstrom": [10.5, 10.5, 30.0], "elements": "O O Si Si O O O O O Si O O O Si Si Si O O Si O Si O O Si O Si O Si O O O O O O O Si Si O Si O Si Si Si O O O Si Si O Si O O O O Si O O Si O O O O O O Si O O O O O Si O Hf O O O O Hf Hf Hf O O O O O Hf O Hf O Hf O O O O Hf Hf O O Hf O O O Hf Hf Hf O O O O Hf O O Hf O O Hf Hf O O O O O O O O Hf O Hf O O O O Hf O O O Hf Hf O Hf O O Hf O O O P P O O O O O O O P O O O P O O O P O O O O P Ta O Ta", "tags": "0101110001010011111010110011101101100000001000010100000110111011010100112212122211112121211122221212111212221122211211221221111211121221222112121111111111111111111111111111", "positions_angstrom": [[4.548, 9.423, 6.113], [9.814, 3.425, 9.207], [1.286, 8.733, 8.722], [0.186, 2.104, 9.609], [4.1, 4.879, 14.916], [3.516, 0.368, 10.15], [8.358, 1.677, 8.284], [8.595, 7.397, 7.577], [8.01, 4.345, 7.389], [4.444, 6.89, 10.034], [7.079, 8.586, 5.624], [9.845, 0.84, 10.151], [4.397, 6.359, 8.5], [4.321, 5.8, 7.004], [6.404, 9.939, 12.911], [3.925, 9.698, 11.221], [9.105, 8.739, 9.957], [8.14, 6.326, 12.296], [9.495, 5.764, 11.502], [0.946, 1.65, 8.266], [9.386, 7.377, 9.028], [2.76, 8.645, 8.035], [5.923, 1.34, 9.517], [2.108, 5.857, 11.862], [8.089, 6.135, 5.397], [7.242, 4.876, 6.044], [7.66, 0.317, 12.352], [4.324, 1.645, 9.56], [5.152, 10.392, 12.046], [6.336, 0.711, 5.142], [4.429, 8.491, 10.253], [3.049, 6.309, 10.637], [6.229, 2.314, 7.181], [6.615, 8.359, 12.708], [1.526, 5.338, 19.104], [0.662, 1.818, 6.655], [0.393, 9.435, 6.048], [3.767, 2.085, 8.115], [6.037, 2.273, 5.583], [2.039, 2.406, 6.079], [8.977, 3.139, 7.852], [6.831, 1.205, 8.181], [10.068, 3.574, 13.447], [0.237, 0.528, 5.749], [6.647, 10.227, 7.56], [4.456, 2.57, 5.442], [3.451, 2.866, 6.698], [10.105, 9.842, 10.641], [1.895, 8.942, 5.606], [2.631, 2.882, 11.419], [9.952, 2.892, 6.57], [6.951, 3.549, 5.072], [3.434, 4.455, 6.98], [9.718, 8.455, 5.454], [8.378, 7.651, 5.989], [4.0, 2.884, 10.575], [1.321, 2.581, 10.593], [3.227, 8.516, 6.461], [9.937, 9.955, 12.292], [9.667, 4.244, 11.983], [2.932, 9.126, 12.352], [3.613, 6.975, 6.133], [5.54, 6.074, 13.318], [5.833, 6.471, 10.826], [6.135, 9.835, 6.063], [9.041, 6.093, 9.959], [0.512, 7.299, 8.899], [0.571, 6.359, 11.654], [0.296, 9.447, 7.661], [5.799, 5.492, 6.438], [6.594, 6.808, 12.237], [1.128, 9.45, 10.171], [1.446, 0.15, 23.399], [5.28, 8.904, 22.919], [9.369, 3.949, 20.279], [0.077, 0.154, 24.871], [1.266, 7.15, 21.322], [9.283, 1.9, 24.499], [1.445, 7.15, 23.397], [9.283, 8.898, 24.501], [4.039, 3.774, 17.499], [7.318, 0.354, 16.755], [6.621, 8.782, 18.802], [10.157, 1.519, 16.819], [5.326, 7.153, 24.877], [5.52, 5.174, 20.833], [8.137, 0.15, 24.927], [2.218, 0.102, 19.147], [2.558, 1.9, 23.115], [0.402, 5.409, 20.664], [1.015, 9.055, 19.099], [8.277, 3.291, 17.617], [0.078, 7.153, 24.872], [8.137, 3.65, 24.926], [4.03, 8.898, 24.502], [6.694, 7.15, 23.404], [2.549, 8.963, 16.129], [0.03, 5.406, 22.914], [4.632, 2.866, 15.926], [7.806, 1.9, 23.115], [3.476, 0.955, 20.384], [8.631, 9.24, 20.266], [2.494, 5.058, 17.472], [1.445, 3.65, 23.398], [8.358, 2.128, 15.894], [8.137, 7.149, 24.928], [5.326, 0.152, 24.876], [7.806, 5.401, 23.114], [1.626, 0.202, 14.198], [4.985, 2.01, 20.823], [7.808, 8.899, 23.115], [5.326, 3.652, 24.878], [4.029, 5.399, 24.504], [5.705, 8.95, 16.368], [6.504, 2.778, 15.529], [4.03, 1.899, 24.504], [7.613, 7.371, 19.702], [9.514, 6.853, 20.112], [0.031, 8.904, 22.915], [5.28, 5.405, 22.92], [3.832, 6.638, 17.699], [0.077, 3.651, 24.87], [2.885, 3.651, 24.926], [6.461, 7.046, 21.229], [9.559, 1.964, 12.527], [10.45, 2.077, 20.824], [6.656, 3.612, 21.278], [6.695, 0.149, 23.404], [6.356, 0.339, 21.196], [1.185, 3.594, 21.322], [8.685, 1.578, 19.897], [2.885, 0.15, 24.926], [2.218, 8.686, 14.186], [0.03, 1.905, 22.913], [2.559, 8.9, 23.111], [0.875, 0.209, 21.107], [9.282, 5.4, 24.5], [6.694, 3.65, 23.404], [5.279, 1.905, 22.92], [7.26, 0.056, 19.516], [1.298, 3.398, 16.984], [2.884, 7.15, 24.925], [0.048, 8.694, 20.718], [2.558, 5.4, 23.113], [2.717, 1.668, 12.505], [6.285, 2.029, 19.178], [0.237, 6.206, 15.105], [4.207, 6.152, 14.131], [2.103, 0.99, 17.271], [8.956, 3.394, 14.575], [0.294, 5.067, 14.021], [4.869, 0.805, 16.381], [3.759, 9.415, 18.576], [8.965, 0.51, 14.482], [4.111, 7.481, 14.885], [9.076, 0.621, 12.988], [6.228, 10.386, 14.473], [2.362, 4.29, 12.12], [6.944, 5.282, 19.304], [6.044, 10.411, 16.033], [1.516, 6.001, 15.989], [3.126, 2.139, 14.839], [0.868, 1.914, 19.014], [0.953, 2.001, 17.425], [2.933, 6.455, 13.193], [0.924, 2.659, 13.923], [0.643, 7.542, 14.287], [9.466, 6.351, 15.822], [2.052, 1.63, 13.92], [7.774, 3.382, 19.34], [4.159, 3.862, 20.534], [3.99, 8.369, 17.11]]}, "structure_after_r2SCAN": {"cell_angstrom": [10.5, 10.5, 30.0], "elements": "O O Si Si O O O O O Si O O O Si Si Si O O Si O Si O O Si O Si O Si O O O O O O O Si Si O Si O Si Si Si O O O Si Si O Si O O O O Si O O Si O O O O O O Si O O O O O Si O Hf O O O O Hf Hf Hf O O O O O Hf O Hf O Hf O O O O Hf Hf O O Hf O O O Hf Hf Hf O O O O Hf O O Hf O O Hf Hf O O O O O O O O Hf O Hf O O O O Hf O O O Hf Hf O Hf O O Hf O O O P P O O O O O O O P O O O P O O O P O O O O P Ta O Ta", "tags": "0101110001010011111010110011101101100000001000010100000110111011010100112212122211112121211122221212111212221122211211221221111211121221222112121111111111111111111111111111", "positions_angstrom": [[4.548, 9.423, 6.113], [9.83, 3.406, 9.208], [1.286, 8.733, 8.722], [0.185, 2.074, 9.622], [4.13, 4.84, 14.834], [3.501, 0.372, 10.153], [8.358, 1.677, 8.284], [8.595, 7.397, 7.577], [8.01, 4.345, 7.389], [4.446, 6.909, 10.028], [7.079, 8.586, 5.624], [9.819, 0.815, 10.131], [4.397, 6.359, 8.5], [4.321, 5.8, 7.004], [6.381, 9.954, 12.922], [3.924, 9.7, 11.223], [9.107, 8.719, 9.978], [8.132, 6.357, 12.285], [9.486, 5.779, 11.51], [0.946, 1.65, 8.266], [9.385, 7.37, 9.036], [2.76, 8.645, 8.035], [5.916, 1.347, 9.51], [2.093, 5.878, 11.847], [8.089, 6.135, 5.397], [7.242, 4.876, 6.044], [7.642, 0.324, 12.376], [4.315, 1.646, 9.566], [5.154, 10.413, 12.02], [6.336, 0.711, 5.142], [4.428, 8.51, 10.229], [3.046, 6.346, 10.634], [6.229, 2.314, 7.181], [6.598, 8.377, 12.701], [1.399, 5.367, 19.255], [0.662, 1.818, 6.655], [0.393, 9.435, 6.048], [3.767, 2.085, 8.115], [6.037, 2.273, 5.583], [2.039, 2.406, 6.079], [8.977, 3.139, 7.852], [6.831, 1.205, 8.181], [10.047, 3.573, 13.472], [0.237, 0.528, 5.749], [6.647, 10.227, 7.56], [4.456, 2.57, 5.442], [3.451, 2.866, 6.698], [10.1, 9.834, 10.662], [1.895, 8.942, 5.606], [2.629, 2.87, 11.439], [9.952, 2.892, 6.57], [6.951, 3.549, 5.072], [3.434, 4.455, 6.98], [9.718, 8.455, 5.454], [8.378, 7.651, 5.989], [3.986, 2.888, 10.571], [1.322, 2.446, 10.651], [3.227, 8.516, 6.461], [9.924, 9.984, 12.306], [9.656, 4.269, 12.012], [2.957, 9.107, 12.363], [3.613, 6.975, 6.133], [5.522, 6.095, 13.269], [5.846, 6.498, 10.795], [6.135, 9.835, 6.063], [9.042, 6.076, 9.952], [0.512, 7.299, 8.899], [0.555, 6.391, 11.66], [0.296, 9.447, 7.661], [5.799, 5.492, 6.438], [6.584, 6.834, 12.221], [1.124, 9.443, 10.176], [1.215, 0.149, 23.566], [5.05, 8.903, 23.087], [9.196, 3.937, 20.391], [-0.153, 0.152, 25.039], [1.055, 7.144, 21.488], [9.052, 1.898, 24.666], [1.214, 7.149, 23.565], [9.052, 8.897, 24.669], [3.993, 3.862, 17.523], [7.283, 0.388, 16.707], [6.427, 8.797, 18.93], [10.076, 1.569, 16.899], [5.095, 7.152, 25.045], [5.344, 5.178, 21.005], [7.907, 0.148, 25.094], [2.021, 0.082, 19.339], [2.327, 1.899, 23.282], [0.226, 5.408, 20.795], [0.815, 9.036, 19.268], [8.109, 3.251, 17.753], [-0.152, 7.151, 25.039], [7.907, 3.649, 25.093], [3.799, 8.897, 24.67], [6.464, 7.149, 23.571], [2.573, 8.985, 16.15], [-0.2, 5.404, 23.082], [4.589, 2.959, 15.95], [7.575, 1.899, 23.283], [3.299, 0.937, 20.561], [8.407, 9.21, 20.461], [2.399, 5.085, 17.633], [1.214, 3.649, 23.565], [8.296, 2.176, 15.968], [7.906, 7.148, 25.096], [5.095, 0.15, 25.044], [7.576, 5.4, 23.282], [1.649, 0.198, 14.174], [4.797, 2.017, 20.989], [7.578, 8.898, 23.283], [5.096, 3.65, 25.045], [3.799, 5.398, 24.671], [5.637, 9.004, 16.424], [6.463, 2.841, 15.565], [3.8, 1.897, 24.672], [7.428, 7.38, 19.844], [9.328, 6.845, 20.243], [-0.2, 8.903, 23.082], [5.049, 5.403, 23.088], [3.724, 6.693, 17.795], [-0.153, 3.65, 25.037], [2.654, 3.65, 25.093], [6.292, 7.042, 21.379], [9.497, 1.991, 12.524], [10.254, 2.074, 20.986], [6.464, 3.6, 21.437], [6.464, 0.148, 23.572], [6.147, 0.333, 21.379], [0.976, 3.595, 21.48], [8.486, 1.568, 20.079], [2.655, 0.148, 25.094], [2.253, 8.666, 14.223], [-0.2, 1.904, 23.08], [2.328, 8.899, 23.279], [0.686, 0.202, 21.273], [9.051, 5.398, 24.667], [6.463, 3.649, 23.571], [5.048, 1.904, 23.087], [7.063, 0.053, 19.726], [1.239, 3.398, 17.204], [2.654, 7.148, 25.092], [-0.16, 8.678, 20.887], [2.327, 5.399, 23.281], [2.831, 1.744, 12.603], [6.102, 2.005, 19.334], [0.281, 6.169, 15.151], [4.205, 6.146, 14.107], [1.975, 0.959, 17.454], [8.964, 3.397, 14.628], [0.316, 5.053, 14.043], [4.827, 0.862, 16.386], [3.581, 9.439, 18.701], [8.954, 0.539, 14.503], [4.105, 7.45, 14.891], [9.05, 0.644, 13.012], [6.142, 10.383, 14.473], [2.306, 4.305, 12.05], [6.765, 5.252, 19.462], [5.986, 10.45, 16.041], [1.558, 5.928, 16.022], [3.012, 2.161, 14.996], [0.668, 1.872, 19.164], [0.849, 1.996, 17.587], [2.919, 6.437, 13.187], [0.9, 2.635, 13.877], [0.69, 7.511, 14.349], [9.523, 6.317, 15.882], [2.053, 1.643, 13.965], [7.588, 3.368, 19.473], [3.99, 3.863, 20.657], [3.949, 8.431, 17.243]]}, "run_times": ["melt and quench of 2 cells with the learned potential PET-MAD, 64 runs (172 atoms): 2,113 to 5,304 s each on 4 vCPUs (AMD EPYC, Intel Xeon).", "r²SCAN relaxation, 128 runs (172 atoms): 117 to 1,075 s each on 16 vCPUs (AMD EPYC, Intel Xeon).", "HSE06 single point, 4 runs (172 atoms): 440 to 732 s each on 16 vCPUs (AMD EPYC, Intel Xeon)."]}